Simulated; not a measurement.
{"formula": "Na2Mg2NiH6", "space_group": "Pnma", "property": "relaxed structure and formation energy", "method": {"name": "r²SCAN", "program": "dft", "known_error": "On compounds other than oxides and halides in our tests, it missed measured formation enthalpies by 0.06 eV per atom and volumes by 1.6% on average. Its competing phases and elements may have used any of our builds. Put on one zero, their energies agreed within 0.13 meV per atom in nine of ten, but about one magnetic run in fifty ended in another state."}, "notes": ["The hull is built from a list of measured and predicted phases of these elements, in the same method. Most of those were relaxed by a learned potential and then loosely by DFT, which in a few left the potential's cell as it was.", "In our tests the cohesive energies of 22 transition metals missed by 0.4 eV per atom on average, and a compound carries its elements' errors in proportion.", "The formation energy leaves out zero-point energy, which matters with so much hydrogen.", "A label such as Na1 counts that element's sites, in the structure's order.", "Our list of phases has no other structure of this formula, so none was compared.", "The gap in r²SCAN is typically 20 to 30% too narrow, by our tests."], "structure": {"cell": {"a": 11.311, "b": 8.36, "c": 5.345}, "sites": [["Na", "4c", 0.1063, 0.25, 0.0447], ["Na", "4c", 0.3287, 0.25, 0.5648], ["Mg", "8d", 0.1272, 0.5077, 0.5635], ["Ni", "4c", 0.4998, 0.25, 0.9443], ["H", "4c", 0.132, 0.25, 0.4731], ["H", "4c", 0.4088, 0.25, 0.1653], ["H", "8d", 0.0217, 0.6035, 0.2664], ["H", "8d", 0.2234, 0.4843, 0.8711]], "relaxed_in": "r²SCAN", "before_relaxation": {"source": "a measured one from the Crystallography Open Database", "space_group": "Pnma", "cell": {"a": 11.433, "b": 8.444, "c": 5.418}, "sites": [["Na", "4c", 0.108, 0.25, 0.074], ["Na", "4c", 0.3372, 0.25, 0.562], ["Mg", "8d", 0.1296, 0.5034, 0.556], ["Ni", "4c", 0.4949, 0.25, 0.9418], ["H", "4c", 0.123, 0.25, 0.475], ["H", "4c", 0.391, 0.25, 0.186], ["H", "8d", 0.02, 0.6036, 0.269], ["H", "8d", 0.2237, 0.505, 0.86]]}}, "values": {"formation_energy_eV_per_atom": -0.302, "energy_above_hull_meV_per_atom": 0, "cohesive_energy_eV_per_atom": 2.51, "band_gap_eV": 1.96, "gap_is_direct": true, "least_direct_gap_eV": 1.96, "density_g_per_cm3": 2.09, "volume_Å3_per_atom": 11.49, "magnetic_order": "none", "dimensions_of_bonding": 3, "is_polar": false, "nearest_neighbours_Å": {"Ni–H": 1.56, "Mg–H": 1.98, "Na–H": 2.28}, "neighbours": {"Na1": "6 H at 2.31 to 2.72 Å", "Na2": "8 H at 2.28 to 2.82 Å and 1 Ni at 2.80 Å", "Mg": "6 H at 1.98 to 2.21 Å [MgH₆ octahedron, uneven bonds, angles 72 to 105°]", "Ni": "4 H (1 at 1.56 and 3 at 1.57 Å) [NiH₄ tetrahedron, angles 103 to 115°]", "H1 and H3": "1 Ni at 1.56 to 1.57 Å, 2 Mg at 2.13 to 2.21 Å and 2 Na at 2.28 to 2.52 Å", "H2": "1 Ni at 1.57 Å, 2 Mg at 2.14 Å and 2 Na at 2.32 and 2.72 Å", "H4": "2 Mg at 1.98 Å (154° apart) and 3 Na (1 at 2.52, 1 at 2.54 and 1 at 2.82 Å)"}, "shortest_distances_of_other_pairs_Å": {"Mg–Ni": 2.56, "Mg–Mg": 2.96, "Na–Mg": 3.14, "Na–Na": 3.19}, "lowest_mixture_of_other_formulas": [{"formula": "Mg2NiH4", "space_group": "C2/c", "share_of_atoms": 0.636, "formation_energy_eV_per_atom": -0.297, "structure_is_from": "the Materials Project"}, {"formula": "NaH", "space_group": "Fm-3m", "share_of_atoms": 0.364, "formation_energy_eV_per_atom": -0.288, "structure_is_from": "the Materials Project"}], "energy_above_that_mixture_meV_per_atom": -8}, "measured": ["Measured at 293 K: a = 11.433 Å, b = 8.444 Å and c = 5.418 Å (Orlova et al., Inorganic Chemistry, 2009; COD 4338645). The relaxed volume is 3.4% smaller. In the measured cell, the relaxed fractional coordinates put every atom but H within 0.16 Å of its measured place, and every H within 0.24 Å. A measured place of H is often rough, above all where it was found with X-rays, which hardly see H and put it too near the atom that it is bonded to.", "Measured: volume 11.89 Å³/atom (293 K, diffraction)."], "notes_on_the_results": {"notes": ["DFT reaches this structure both by itself and after a learned potential has taken the relaxation's first steps. No distortion of lower symmetry was looked for, except any that an order of spins or orbitals brings, so the crystal may be unstable against one.", "Through its 6 H, Na1 shares a face with 1 Na, edges with 1 Na, 2 Mg and 2 Ni, and corners with 3 Na (Na–H–Na 110 to 114°) and 8 Mg. Through its 8 H, Na2 shares faces with 1 Na and 2 Mg, edges with 1 Na, 4 Mg and 1 Ni, and corners with 7 Na, 2 Mg and 2 Ni. Through its 6 H, Mg shares a face with 1 Na, edges with 3 Na, 1 Mg and 2 Ni, and corners with 5 Na and 4 Mg (Mg–H–Mg 143 to 155°). Through its 4 H, Ni shares edges with 3 Na and 4 Mg, and corners with 2 Na.", "The formation energy is relative to bcc Na, hcp Mg, ferromagnetic fcc Ni and H₂ molecules.", "The relaxed crystal is itself among the listed phases, one from the Materials Project, and the Materials Project or the COD lists a sample in its space group.", "No moments survive from a start with parallel spins.", "The band gap is direct, at a point near k = (0, 0, 0.1). The valence bands are as high at Γ, to within 0.01 eV. Here k is in the reciprocal axes of the conventional cell."]}, "run_times": {"relaxation_and_ground_state": ["The learned potential PET-OMat, first guess at the structure, which DFT may not use (44 atoms): 10 s on 4 vCPUs (Intel Xeon).", "r²SCAN single point, 3 runs (44 atoms): from 14 s (24 k-points, spin-polarised) to 15 s (90 k-points) on 16 vCPUs (AMD EPYC), summing to 44 s.", "r²SCAN relaxation, 2 runs (44 atoms, 5 steps): 10 s (12 k-points) and 14 s (24 k-points) on 16 vCPUs (AMD EPYC).", "r²SCAN single point with band energies, 3 runs (44 atoms, 24 k-points): from 10 s (bands at 58 k-points) to 10 s (bands at 7 k-points) on 16 vCPUs (AMD EPYC), summing to 30 s.", "Together these used 27 vCPU-minutes."]}}